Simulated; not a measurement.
{"formula": "K2LiCu2Cl6", "space_group": "C2/m", "property": "relaxed structure and formation energy", "method": {"name": "r²SCAN+rVV10", "program": "dft"}, "notes": ["The hull is built from a list of measured and predicted phases of these elements, in the same method. Most of those were relaxed by a learned potential and then loosely by DFT, which in a few left the potential's cell as it was.", "In our tests the cohesive energies of 22 transition metals missed by 0.4 eV per atom on average, and a compound carries its elements' errors in proportion.", "The states at the Fermi level are averaged over about 0.1 eV.", "A label such as Cl1 counts that element's sites, in the structure's order.", "The formation energy is relative to bcc K, bcc Li, fcc Cu and Cl₂ molecules.", "Our list of phases has no other structure of this formula, so none was compared.", "r²SCAN binds monovalent Cu in halides too weakly against divalent Cu and the metal, by 0.3 to 0.5 eV for each Cu atom in our tests against measurement. So it makes the real CuCl, CuBr and CuI unstable, and halides with less Cu too stable.", "Without a U, r²SCAN+rVV10 can turn an insulating oxide or halide with moments into a metal.", "r²SCAN+rVV10 can give a metal moments that are too large, or that the real one lacks, and can choose the wrong order."], "caution": "Some of these results are doubtful; see the notes after them.", "structure": {"cell": {"a": 12.433, "b": 6.838, "c": 7.152, "beta": 119.34}, "sites": [["K", "4i", 0.2257, 0, 0.6987], ["Li", "2a", 0, 0, 0], ["Cu", "4i", 0.4391, 0, 0.2719], ["Cl", "4i", 0.2408, 0, 0.146], ["Cl", "8j", 0.0516, 0.2453, 0.2946]], "relaxed_in": "r²SCAN+rVV10", "before_relaxation": {"source": "a calculated one from the Alexandria database", "space_group": "C2/m", "cell": {"a": 12.616, "b": 6.949, "c": 7.555, "beta": 118.59}, "sites": [["K", "4i", 0.2151, 0, 0.6885], ["Li", "2a", 0, 0, 0], ["Cu", "4i", 0.4404, 0, 0.2427], ["Cl", "4i", 0.2463, 0, 0.131], ["Cl", "8j", 0.055, 0.2445, 0.2862]]}}, "values": {"formation_energy_eV_per_atom": -1.513, "energy_above_hull_meV_per_atom": 57, "cohesive_energy_eV_per_atom": 3.3, "band_gap_eV": 0.0, "states_at_fermi_level_per_eV_per_atom": 0.44, "unenhanced_sommerfeld_coefficient_mJ_per_K2_per_mol_of_atoms": 1.04, "density_g_per_cm3": 2.66, "volume_Å3_per_atom": 24.09, "magnetic_order": "ferromagnetic", "kind_of_order_is_decided_in_this_method": false, "net_moment_μB_per_formula_unit": 1.0, "dimensions_of_bonding": 3, "is_polar": false, "nearest_neighbours_Å": {"Cu–Cl": 2.17, "Li–Cl": 2.52, "K–Cl": 3.11}, "neighbours": {"K": "9 Cl at 3.11 to 3.86 Å and 1 Cu at 3.63 Å [1 more Cl at 4.05 Å]", "Li": "6 Cl (4 at 2.52 and 2 at 2.64 Å) [LiCl₆ octahedron, angles 84 to 96°]", "Cu": "3 Cl (1 at 2.17 and 2 at 2.19 Å) and 1 Cu at 2.84 Å [CuCl₃, with angles of 105 and 126°]", "Cl1": "1 Cu at 2.17 Å, 1 Li at 2.64 Å and 3 K (1 at 3.11 and 2 at 3.56 Å)", "Cl2": "1 Cu at 2.19 Å, 1 Li at 2.52 Å and 3 K (1 at 3.12, 1 at 3.25 and 1 at 3.86 Å)"}, "lowest_mixture_of_other_formulas": [{"formula": "K2Cu2Cl5", "space_group": "Ima2", "share_of_atoms": 0.818, "formation_energy_eV_per_atom": -1.447, "structure_is_from": "Alexandria"}, {"formula": "LiCl", "space_group": "Fm-3m", "share_of_atoms": 0.182, "formation_energy_eV_per_atom": -2.126, "structure_is_from": "the Materials Project"}], "energy_above_that_mixture_meV_per_atom": 57}, "notes_on_the_results": {"notes": ["DFT reaches this structure both by itself and after a learned potential has taken the relaxation's first steps. No distortion of lower symmetry was looked for, except any that an order of spins or orbitals brings, so the crystal may be unstable against one.", "Through its 6 Cl, Li shares corners with 6 Cu. Through its 3 Cl, Cu shares corners with 3 Li. That count leaves out K.", "The magnetic order is undecided, since the lowest states are too close to rank with confidence.", "Its Fermi level lies about 0.2 eV above a gap of about 0.4 eV, with 1 electron between them for every 11 atoms, and about 0.3 eV below a gap of about 3.2 eV, with 1 hole between them for every 11 atoms."], "on_the_method": {"known_error": "On compounds with a large volume per atom in our tests, it missed measured formation enthalpies by 0.06 eV per atom and volumes by 1.7% on average. Its competing phases and elements may have used any of our builds. Put on one zero, their energies agreed within 0.13 meV per atom in nine of ten, but about one magnetic run in fifty ended in another state."}}, "run_times": {"relaxation_and_ground_state": ["The learned potential PET-MAD, first guess at the structure, which DFT may not use (11 atoms): 19 s on 4 vCPUs (Intel Xeon).", "r²SCAN+rVV10 single point, 3 runs (11 atoms): from 12 s (72 k-points, light settings) to 25 s (48 k-points, spin-polarised) on 4 vCPUs (Intel Xeon), summing to 59 s.", "r²SCAN+rVV10 single point, 20 runs (spin-polarised): from 7 s (11 atoms, 72 k-points, light settings) to 68 s (44 atoms, 32 k-points, light settings) on 16 vCPUs, summing to 6.4 min.", "r²SCAN+rVV10 relaxation, 3 runs (11 atoms, spin-polarised): from 12 s (60 k-points, 2 steps) to 27 s (135 k-points, 6 steps) on 16 vCPUs (Intel Xeon), summing to 60 s.", "r²SCAN+rVV10 single point with band energies, 2 runs (11 atoms, 384 k-points, spin-polarised): 36 s (bands at 17 k-points) and 57 s (bands at 242 k-points) on 16 vCPUs (Intel Xeon).", "Together these used 2.5 vCPU-hours."]}}